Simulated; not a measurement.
{"material": "amorphous HfAl₂O₅", "defect": "Si in place of O", "method": "These results are calculated by density functional theory, in the hybrid HSE06 unless a key names another functional. The film is modelled by 6 periodic cells, with no surface, which were chosen from 8 for a low energy and a wide gap. First the learned potential PET-MAD-S 1.6 quenched them from the melt at about 70 K/ps, with springs to keep hot anions from pairing. r²SCAN then aged each by keeping whichever of over 100 local disturbances lowered it, and r²SCAN+rVV10 relaxed it to zero stress. Plain r²SCAN then relaxed its atoms once more. Each site is a random O atom of a cell. The film only relaxes about the defect, and isn't melted or annealed with it, so an impurity that was there during growth may be bonded otherwise. Our plane-wave PAW DFT code relaxed each charge at fixed volume and spin, first in r²SCAN (500 eV) from distorted starts and from the neighbouring charges' structures, and then in HSE06 (450 eV) from the best of those, at the k-point (¼, ¼, ¼), with Γ too for the band edges. Spin–orbit coupling and zero-point motion are left out. Charged cells have Kumagai and Oba's correction, and vertical levels that of Gake et al., both in our own code, with the film's dielectric constants from perturbation theory in r²SCAN, at Γ in one to three of its cells.", "known_error": "In our tests, mostly on vacancies, H and main-group guests in oxides and nitrides, a site's thermodynamic level in HSE06 moved by 0.05 eV in VASP at the same structures (root mean square), by 0.2 in a cell four times as large, and by 0.2 with 60% more starts, which moved a mean of six sites by 0.1. Most hardly moved, and a few by 1 eV or more. Those starts moved HSE06's vertical levels by 0.4 eV, and formation energies in both HSE06 and r²SCAN by 0.2, apart from two sites in Si₃N₄. Where we compared them, HSE06's gaps of such cells lay from about 1.5 eV under measured ones (SiO₂ and AlN) to about 1 over (Nb₂O₅), so whether a level near an edge is in a real film's gap isn't settled.", "check_against_measurements": "In HSE06, eleven vertical levels in amorphous oxides were 0.9 eV from measured absorption, photoemission and detrapping energies (root mean square), which misses our bar of 0.6, though an absorption also has the attraction that these leave out. The error in a change was 1.2 eV, against 2.1 for predicting none. HSE06's thermodynamic levels in two silicate glasses failed against redox potentials in melts: under 80% of pairs were in order, and changes were worse than predicting none. A melt compensates each charge and these cells don't, and the errors follow the defect's charge, by about 1 eV for each unit.", "definitions": "A level is the Fermi level at which two relaxed charges are equal in energy, whatever barrier lies between them. A vertical level keeps the atoms of its first charge, and has no attraction between electron and hole. Each method's edges are its own highest filled and lowest empty levels of the same cell with nothing added. They can be tail states, and they and the film's own traps can lie on the miscoordinated atoms that a fast quench leaves. U is the level at which a charge gains an electron less that at which it loses one. It is given only at sites where every carrier is on or beside the defect, so its mean needn't be the difference of the mean levels. A carrier counts as spread if under about half of it lies in a sphere of 15 atoms' volume. So small a cell can't hold a shallow, hydrogen-like state. A state with no unpaired electron is spin-restricted. Each method has its own state of each charge, which is the lowest that it found, except that one with a spread carrier has to be 0.7 eV lower to count, and one with a carrier trapped elsewhere 0.5 eV. Charges that weren't tried can be lower, as the film itself can trap further carriers. A bond is any contact within 0.45 Å of the covalent radii's sum that no third atom bridges at over 80°. Formation energies have the Fermi level at the method's own valence edge, and exchange atoms with Si and O₂ molecules. They leave out what the glass itself gained, where undoing the defect shows a gain.", "charges_tried": ["+2", "+1", "0", "−1", "−2"], "sites": 6, "levels": [{"charges": "+2/+1", "above_valence_edge_in_hse06_ev": {"mean": 4.21, "standard_deviation": 0.25, "sites": 6}, "below_conduction_edge_in_hse06_ev": {"mean": 1.52, "standard_deviation": 0.09, "sites": 6}, "above_valence_edge_by_site_in_hse06_ev": [4.51, 4.5, 4.07, 3.95, 4.24, 3.99], "above_valence_edge_in_r2scan_ev": {"mean": 3.3, "standard_deviation": 0.24, "sites": 6}}, {"charges": "+1/0", "above_valence_edge_in_hse06_ev": {"mean": 3.71, "standard_deviation": 0.28, "sites": 6}, "below_conduction_edge_in_hse06_ev": {"mean": 2.02, "standard_deviation": 0.22, "sites": 6}, "above_valence_edge_by_site_in_hse06_ev": [4.04, 3.67, 3.85, 3.2, 3.73, 3.77], "above_valence_edge_in_r2scan_ev": {"mean": 2.93, "standard_deviation": 0.25, "sites": 6}, "notes_on_hse06": ["At 1 of the 6 sites neither charge is the lowest anywhere in the gap."]}, {"charges": "0/−1", "above_valence_edge_in_hse06_ev": {"mean": 4.58, "standard_deviation": 0.24, "sites": 6}, "below_conduction_edge_in_hse06_ev": {"mean": 1.15, "standard_deviation": 0.22, "sites": 6}, "above_valence_edge_by_site_in_hse06_ev": [5.02, 4.47, 4.38, 4.38, 4.58, 4.66], "above_valence_edge_where_all_carriers_are_on_or_beside_the_defect_in_hse06_ev": {"mean": 4.58, "standard_deviation": 0.27, "sites": 5}, "above_valence_edge_in_r2scan_ev": {"mean": 3.68, "standard_deviation": 0.27, "sites": 6}, "notes_on_hse06": ["At 1 of the 6 sites the spin changes on the atoms beside the Si, and hardly on the Si itself.", "At 1 of the 6 sites neither charge is the lowest anywhere in the gap.", "At 1 of the 6 sites a carrier lies mainly on the film's atoms beyond the defect's first neighbours at charge −1, in a trap that the film has anyway or that the defect made."]}, {"charges": "−1/−2", "above_valence_edge_in_hse06_ev": {"mean": 4.36, "standard_deviation": 0.49, "sites": 6}, "below_conduction_edge_in_hse06_ev": {"mean": 1.37, "standard_deviation": 0.56, "sites": 6}, "above_valence_edge_by_site_in_hse06_ev": [4.35, 3.63, 4.35, 4.63, 5.08, 4.12], "above_valence_edge_where_all_carriers_are_on_or_beside_the_defect_in_hse06_ev": {"mean": 4.22, "standard_deviation": 0.37, "sites": 5}, "above_valence_edge_in_r2scan_ev": {"mean": 3.53, "standard_deviation": 0.39, "sites": 6}, "notes_on_hse06": ["At 1 of the 6 sites the spin changes on the atoms beside the Si, and hardly on the Si itself.", "At 1 of the 6 sites a carrier lies mainly on the film's atoms beyond the defect's first neighbours at charge −1, in a trap that the film has anyway or that the defect made."]}, {"charges": "+2/0", "above_valence_edge_in_hse06_ev": {"mean": 3.96, "standard_deviation": 0.23, "sites": 6}, "below_conduction_edge_in_hse06_ev": {"mean": 1.77, "standard_deviation": 0.11, "sites": 6}, "above_valence_edge_by_site_in_hse06_ev": [4.27, 4.09, 3.96, 3.57, 3.98, 3.88], "above_valence_edge_in_r2scan_ev": {"mean": 3.11, "standard_deviation": 0.21, "sites": 6}}, {"charges": "0/−2", "above_valence_edge_in_hse06_ev": {"mean": 4.47, "standard_deviation": 0.27, "sites": 6}, "below_conduction_edge_in_hse06_ev": {"mean": 1.26, "standard_deviation": 0.33, "sites": 6}, "above_valence_edge_by_site_in_hse06_ev": [4.69, 4.05, 4.37, 4.51, 4.83, 4.39], "above_valence_edge_in_r2scan_ev": {"mean": 3.61, "standard_deviation": 0.25, "sites": 6}}, {"charges": "+2/−2", "above_valence_edge_in_hse06_ev": {"mean": 4.22, "standard_deviation": 0.18, "sites": 6}, "below_conduction_edge_in_hse06_ev": {"mean": 1.52, "standard_deviation": 0.17, "sites": 6}, "above_valence_edge_by_site_in_hse06_ev": [4.48, 4.07, 4.16, 4.04, 4.41, 4.14], "above_valence_edge_in_r2scan_ev": {"mean": 3.36, "standard_deviation": 0.17, "sites": 6}}], "vertical_levels": [{"from_charge": "+2", "to_charge": "+1", "above_valence_edge_in_hse06_ev": {"mean": 5.36, "standard_deviation": 0.14, "sites": 2}, "below_conduction_edge_in_hse06_ev": {"mean": 0.16, "standard_deviation": 0.16, "sites": 2}, "above_valence_edge_by_site_in_hse06_ev": [null, null, null, 5.27, null, 5.46], "notes_on_hse06": ["At 4 of the 6 sites there is no value, as a carrier lay away from the defect, the orbital nearest the gap wasn't the defect's, the changed state wasn't found on it, or a calculation failed. The mean leaves such sites out."]}, {"from_charge": "+1", "to_charge": "+2", "above_valence_edge_in_hse06_ev": {"mean": 2.13, "standard_deviation": 0.31, "sites": 6}, "below_conduction_edge_in_hse06_ev": {"mean": 3.6, "standard_deviation": 0.39, "sites": 6}, "above_valence_edge_by_site_in_hse06_ev": [2.41, 1.62, 2.3, 2.39, 1.95, 2.1]}, {"from_charge": "+1", "to_charge": "0", "above_valence_edge_in_hse06_ev": {"mean": 5.0, "standard_deviation": 0.15, "sites": 6}, "below_conduction_edge_in_hse06_ev": {"mean": 0.73, "standard_deviation": 0.27, "sites": 6}, "above_valence_edge_by_site_in_hse06_ev": [4.99, 4.87, 5.15, 5.19, 4.84, 4.93]}, {"from_charge": "0", "to_charge": "+1", "above_valence_edge_in_hse06_ev": {"mean": 2.45, "standard_deviation": 0.41, "sites": 6}, "below_conduction_edge_in_hse06_ev": {"mean": 3.28, "standard_deviation": 0.32, "sites": 6}, "above_valence_edge_by_site_in_hse06_ev": [3.07, 2.44, 2.49, 1.81, 2.29, 2.59]}, {"from_charge": "0", "to_charge": "−1", "above_valence_edge_in_hse06_ev": {"mean": 5.93, "sites": 1}, "below_conduction_edge_in_hse06_ev": {"mean": -0.39, "sites": 1}, "above_valence_edge_by_site_in_hse06_ev": [null, null, null, 5.93, null, null], "notes_on_hse06": ["At 5 of the 6 sites there is no value, as a carrier lay away from the defect, the orbital nearest the gap wasn't the defect's, the changed state wasn't found on it, or a calculation failed. The mean leaves such sites out.", "At 1 of the 6 sites it lies within the conduction band."]}, {"from_charge": "−1", "to_charge": "0", "above_valence_edge_in_hse06_ev": {"mean": 2.87, "standard_deviation": 0.87, "sites": 5}, "below_conduction_edge_in_hse06_ev": {"mean": 2.86, "standard_deviation": 0.86, "sites": 5}, "above_valence_edge_by_site_in_hse06_ev": [4.17, 1.75, 2.64, 3.01, null, 2.79], "notes_on_hse06": ["At 1 of the 6 sites there is no value, as a carrier lay away from the defect, the orbital nearest the gap wasn't the defect's, the changed state wasn't found on it, or a calculation failed. The mean leaves such sites out."]}, {"from_charge": "−1", "to_charge": "−2", "above_valence_edge_in_hse06_ev": {"mean": 5.51, "standard_deviation": 0.52, "sites": 5}, "below_conduction_edge_in_hse06_ev": {"mean": 0.22, "standard_deviation": 0.59, "sites": 5}, "above_valence_edge_by_site_in_hse06_ev": [6.04, 4.7, 5.38, 5.85, null, 5.56], "notes_on_hse06": ["At 3 of the 6 sites it lies within the conduction band.", "At 1 of the 6 sites there is no value, as a carrier lay away from the defect, the orbital nearest the gap wasn't the defect's, the changed state wasn't found on it, or a calculation failed. The mean leaves such sites out."]}, {"from_charge": "−2", "to_charge": "−1", "above_valence_edge_in_hse06_ev": {"mean": 3.04, "standard_deviation": 0.42, "sites": 6}, "below_conduction_edge_in_hse06_ev": {"mean": 2.69, "standard_deviation": 0.4, "sites": 6}, "above_valence_edge_by_site_in_hse06_ev": [3.72, 2.5, 3.19, 3.13, 2.87, 2.82]}], "u_by_charge_in_hse06_ev": {"+1": {"mean": -0.5, "standard_deviation": 0.26, "sites": 6}, "0": {"mean": 0.88, "standard_deviation": 0.24, "sites": 5}, "−1": {"mean": -0.37, "standard_deviation": 0.45, "sites": 5}}, "states_in_hse06": [{"charge": "+2", "sites_by_where_its_carriers_lie": {"on or beside the defect": 6}, "sites_where_it_is_the_lowest_of_the_charges_tried_somewhere_in_the_gap": 6, "sites_by_unpaired_electrons": {"0": 6}, "sites_with_a_new_bond_between_anions": {"O–Si": 6}, "bonds_of_the_added_Si": {"O": {"mean_number": 2.0, "mean_length_angstrom": 1.74}, "Al": {"mean_number": 1.2, "mean_length_angstrom": 2.48}, "Hf": {"mean_number": 0.8, "mean_length_angstrom": 2.79}}, "formation_energy_in_r2scan_ev": {"mean": 2.69, "standard_deviation": 0.62, "sites": 6}}, {"charge": "+1", "sites_by_where_its_carriers_lie": {"on or beside the defect": 6}, "sites_where_it_is_the_lowest_of_the_charges_tried_somewhere_in_the_gap": 0, "sites_by_unpaired_electrons": {"1": 6}, "sites_by_element_with_most_spin": {"Si": 6}, "sites_with_a_new_bond_between_anions": {"O–Si": 6}, "spin_on_the_added_Si_where_the_state_has_unpaired_electrons": {"mean": 0.42, "standard_deviation": 0.1, "sites": 6}, "bonds_of_the_added_Si": {"Al": {"mean_number": 1.8, "mean_length_angstrom": 2.46}, "O": {"mean_number": 1.3, "mean_length_angstrom": 1.78}, "Hf": {"mean_number": 1.2, "mean_length_angstrom": 2.78}}, "formation_energy_in_r2scan_ev": {"mean": 5.99, "standard_deviation": 0.5, "sites": 6}}, {"charge": "0", "sites_by_where_its_carriers_lie": {"on or beside the defect": 6}, "sites_where_it_is_the_lowest_of_the_charges_tried_somewhere_in_the_gap": 5, "sites_by_unpaired_electrons": {"0": 6}, "sites_with_a_new_bond_between_anions": {"O–Si": 6}, "bonds_of_the_added_Si": {"Al": {"mean_number": 2.0, "mean_length_angstrom": 2.42}, "Hf": {"mean_number": 1.2, "mean_length_angstrom": 2.69}, "O": {"mean_number": 1.0, "mean_length_angstrom": 1.82}}, "formation_energy_in_r2scan_ev": {"mean": 8.92, "standard_deviation": 0.42, "sites": 6}}, {"charge": "−1", "sites_by_where_its_carriers_lie": {"on or beside the defect": 5, "some trapped elsewhere in the film": 1}, "sites_where_it_is_the_lowest_of_the_charges_tried_somewhere_in_the_gap": 2, "sites_by_unpaired_electrons": {"1": 6}, "sites_by_element_with_most_spin": {"Si": 4, "Hf": 2}, "sites_with_a_new_bond_between_anions": {"O–Si": 2}, "the_guests_spin_and_bonds_are_of": "the 5 of these sites with no carrier elsewhere", "spin_on_the_added_Si_where_the_state_has_unpaired_electrons": {"mean": 0.45, "standard_deviation": 0.2, "sites": 5}, "bonds_of_the_added_Si": {"Al": {"mean_number": 2.6, "mean_length_angstrom": 2.44}, "Hf": {"mean_number": 1.2, "mean_length_angstrom": 2.71}, "O": {"mean_number": 0.4, "mean_length_angstrom": 1.96}}, "formation_energy_in_r2scan_ev": {"mean": 12.6, "standard_deviation": 0.55, "sites": 6}}, {"charge": "−2", "sites_where_it_is_the_lowest_of_the_charges_tried_somewhere_in_the_gap": 6, "sites_by_unpaired_electrons": {"0": 6}, "sites_with_a_new_bond_between_anions": {"O–Si": 1}, "bonds_of_the_added_Si": {"Al": {"mean_number": 3.0, "mean_length_angstrom": 2.47}, "Hf": {"mean_number": 1.2, "mean_length_angstrom": 2.74}, "O": {"mean_number": 0.2, "mean_length_angstrom": 1.84}}, "formation_energy_in_r2scan_ev": {"mean": 16.13, "standard_deviation": 0.62, "sites": 6}}], "film": {"cells": 6, "atoms_in_a_cell": {"Al": 28, "Hf": 14, "O": 70}, "atoms_of_all_its_cells_by_number_of_bonds_in_r2scan": {"Al": {"4": 67, "5": 84, "6": 17}, "Hf": {"5": 4, "6": 35, "7": 39, "8": 6}, "O": {"2": 12, "3": 315, "4": 93}}, "density_in_r2scan_rvv10_g_per_cm3": 5.79, "static_dielectric_constant_in_r2scan": 13.41, "electronic_dielectric_constant_in_r2scan": 3.41, "gap_in_hse06_ev": 5.73, "gap_in_r2scan_ev": 4.59, "cells_found_to_trap_one_hole_stably_with_nothing_added_in_hse06": "6 of 6", "level_of_that_hole_above_valence_edge_in_hse06_ev": {"mean": 0.83, "standard_deviation": 0.22, "sites": 6}, "cells_found_to_trap_one_electron_stably_with_nothing_added_in_hse06": "6 of 6", "level_of_that_electron_above_valence_edge_in_hse06_ev": {"mean": 5.22, "standard_deviation": 0.3, "sites": 6}}, "run_times": ["a batch of r²SCAN relaxations in our DFT code, 196 runs (112 atoms): 14 to 776 s each on 16 vCPUs (AMD EPYC, Intel Xeon).", "a batch of r²SCAN single points in our DFT code, 6 runs (112 atoms): 10 to 14 s each on 16 vCPUs (AMD EPYC).", "a batch of HSE06 relaxations in our DFT code, 45 runs (2 to 112 atoms): 22 to 911 s each on 16 vCPUs (AMD EPYC).", "a batch of HSE06 single points in our DFT code, 12 runs (112 atoms): 27 to 1,281 s each on 16 vCPUs (AMD EPYC)."]}